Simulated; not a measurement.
{"formula": "NbTe2", "space_group": "P-3m1", "property": "Raman spectrum", "method": {"name": "harmonic modes at Γ, from force constants by displacements in r²SCAN+rVV10", "program": "The DFT code, with our own scripts for the modes and their symmetries", "known_error": "In our tests on 8 metals, half of 23 measured Raman lines were met within 2.1%, but three were 13 to 15% off."}, "notes": ["The lines' areas aren't calculated.", "Scattering by magnons is left out.", "The k-points can move a metal's low modes far: in our tests a denser mesh raised one by half in one metal, and made a large imaginary one real in another.", "Wavevectors q are in the reciprocal axes of the conventional cell.", "The values leave out spin–orbit coupling.", "The remaining notes are on the crystal's structure and ground state.", "A real form can lie above another if it is made at high pressure or temperature. DFT can also misrank two forms, as r²SCAN puts rutile above anatase, and hcp Co above bcc."], "caution": "Some of these results are doubtful; see the notes after them.", "values": {"lines_allowed_by_symmetry": 2, "strongest_line_cm-1": null, "strongest_line_percent_of_area": null, "strongest_line_efficiency_1e-9_per_cm_per_sr": null, "total_efficiency_1e-9_per_cm_per_sr": null, "lines": [{"frequency_cm-1": 111, "symmetry": "Eg", "kinetic_energy_and_motion": "Te 100%"}, {"frequency_cm-1": 162, "symmetry": "A1g", "kinetic_energy_and_motion": "Te 100%"}], "optical_modes_by_where_symmetry_allows_them": {"Raman": "A1g + Eg", "infrared": "A2u + Eu"}}, "structure": {"cell": {"a": 3.696, "c": 6.895}, "sites": [["Nb", "1a", 0, 0, 0], ["Te", "2d", "1/3", "2/3", 0.263]], "relaxed_in": "r²SCAN+rVV10", "starting_structure": "a calculated one from the Materials Project"}, "ground_state": {"method": "r²SCAN+rVV10", "program": "dft", "energy_above_hull_meV_per_atom": 33, "magnetic_order": "antiferromagnetic", "kind_of_order_is_decided_in_this_method": false}, "notes_on_the_results": {"notes": ["The run for the vibrations, on its own k-mesh and smearing, lost the crystal's weak moments. The largest, on Nb, went from 0.208 to 0.000 μB. So these frequencies aren't those of the crystal's own magnetic state, which may have others.", "In r²SCAN+rVV10 the crystal has no gap, so any laser would be in resonance.", "Its harmonic spectrum, by frozen waves, has a mode of 78i cm⁻¹ at q = (0, 1/4, 1/4), so the crystal may distort at 0 K, and all of this is for the undistorted structure. r²SCAN can invent an imaginary mode in a magnetic metal: in our test it gave a stable ferromagnet (hcp Co) a large one, in two programs.", "The remaining notes are on the crystal's structure and ground state.", "The crystal lies 33 meV per atom above another structure of this formula, a measured one (COD 2310357) in space group C2/m.", "The magnetic order is undecided, since the lowest states are too close to rank with confidence. Only some starts reach its moments, and DFT often gives such a metal moments that the real one lacks, so this one's may not be real."]}, "run_times": {"this_property": ["r²SCAN+rVV10 finite-difference Γ-point phonons with their ground state (6 atoms, 676 k-points, spin-polarised): 4.3 min on 16 vCPUs (AMD EPYC)."]}}